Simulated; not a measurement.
{"formula": "CuZrF6", "space_group": "P-1", "property": "relaxed structure and formation energy", "method": {"name": "r²SCAN", "program": "dft", "known_error": "On oxides and halides in our tests, it missed measured formation enthalpies by 0.07 eV per atom and volumes by 1% on average. Its competing phases and elements may have used one too. Put on one zero, their energies agreed within 0.13 meV per atom in nine of ten, but about one magnetic run in fifty ended in another state."}, "notes": ["A learned potential took the relaxation's first steps, and DFT finished it. No distortion of lower symmetry was looked for, except any that an order of spins or orbitals brings, so the crystal may be unstable against one.", "The hull is built from a list of measured and predicted phases of these elements, in the same method. Most of those were relaxed by a learned potential and then loosely by DFT, which in a few left the potential's cell as it was.", "In our tests the cohesive energies of 22 transition metals missed by 0.4 eV per atom on average, and a compound carries its elements' errors in proportion.", "A label such as F1 counts that element's sites, in the structure's order.", "The formation energy is relative to fcc Cu, ω-Zr (lower in r²SCAN than its usual form) and F₂ molecules.", "Its gap is called direct or indirect in the zone of the magnetic cell, which is twice as large as the crystal's primitive cell and folds its bands.", "r²SCAN can choose the wrong magnetic order, or give one to a crystal that really has none."], "caution": "Some of these results are doubtful; see the notes after them.", "values": {"formation_energy_eV_per_atom": -3.171, "energy_above_hull_meV_per_atom": 44, "cohesive_energy_eV_per_atom": 5.03, "band_gap_eV": 1.18, "gap_is_direct": true, "least_direct_gap_eV": 1.18, "density_g_per_cm3": 3.9, "volume_Å3_per_atom": 14.29, "magnetic_order": "antiferromagnetic", "kind_of_order_is_decided_in_this_method": true, "net_moment_μB_per_formula_unit": 0.0, "dimensions_of_bonding": 3, "is_polar": false, "nearest_neighbours_Å": {"Cu–F": 1.92, "Zr–F": 1.98}, "neighbours": {"Cu": "6 F (2 at 1.92, 2 at 1.93 and 2 at 2.20 Å) [CuF₆ octahedron, uneven bonds]", "Zr": "6 F (2 at 1.98, 2 at 2.03 and 2 at 2.04 Å) [ZrF₆ octahedron]", "F1": "1 Cu at 1.93 Å and 1 Zr at 2.03 Å (Cu–F–Zr 147°)", "F2": "1 Cu at 1.92 Å and 1 Zr at 2.04 Å (Cu–F–Zr 146°)", "F3": "1 Zr at 1.98 Å and 1 Cu at 2.20 Å (Zr–F–Cu 145°)"}, "shortest_distances_of_other_pairs_Å": {"Cu–Zr": 3.79}, "lowest_mixture_of_other_formulas": [{"formula": "ZrF4", "space_group": "P2_1/c", "share_of_atoms": 0.625, "formation_energy_eV_per_atom": -4.045, "structure_is_from": "the Materials Project"}, {"formula": "CuF2", "space_group": "P2_1/c", "share_of_atoms": 0.375, "formation_energy_eV_per_atom": -1.833, "structure_is_from": "the Materials Project"}], "energy_above_that_mixture_meV_per_atom": 44}, "structure": {"cell": {"a": 5.218, "b": 5.287, "c": 5.51, "alpha": 62.31, "beta": 89.77, "gamma": 62.03}, "sites": [["Cu", "1a", 0, 0, 0], ["Zr", "1f", 0.5, 0, 0.5], ["F", "2i", 0.1414, 0.1042, 0.2429], ["F", "2i", 0.2386, 0.1133, 0.7523], ["F", "2i", 0.3823, 0.4767, 0.2623]], "relaxed_in": "r²SCAN", "before_relaxation": {"source": "a calculated one from the Materials Project", "space_group": "R-3", "cell": {"a": 5.323, "c": 13.97}, "sites": [["Cu", "3a", 0, 0, 0], ["Zr", "3b", 0, 0, 0.5], ["F", "18f", 0.0023, 0.3961, 0.7498]]}}, "notes_on_the_results": {"notes": ["The crystal's relaxation began in space group R-3 with 8 atoms in the primitive cell, and didn't keep that symmetry.", "Through its 6 F, Cu shares corners with 6 Zr. Through its 6 F, Zr shares corners with 6 Cu.", "Another structure of this formula, one from the Materials Project in space group R-3, lies 31 meV per atom above the crystal.", "The starting structure's symmetry leaves electrons in a partly filled degenerate level, so strains that split it were tried too, and led to this state.", "Without a U, the gap in r²SCAN of a compound with moments on an open d shell can be several times too narrow."]}, "run_times": {"relaxation_and_ground_state": ["r²SCAN single point, 7 runs (8 atoms): from 7 s (98 k-points, spin-polarised) to 12 s (392 k-points, spin-polarised, light settings) on 4 vCPUs (AMD EPYC), summing to 64 s.", "r²SCAN single point, 23 runs (spin-polarised): from 4 s (8 atoms, 196 k-points, light settings) to 44 s (32 atoms, 84 k-points) on 16 vCPUs, summing to 5.2 min.", "r²SCAN relaxation, 3 runs (spin-polarised): from 12 s (8 atoms, 7×7×7 k-mesh, 7 steps) to 53 s (32 atoms, 48 k-points, 9 steps) on 16 vCPUs, summing to 92 s.", "r²SCAN single point (16 atoms, 196 k-points, spin-polarised, light settings): 10 s on 16 vCPUs (AMD EPYC).", "r²SCAN single point with band energies, 3 runs (16 atoms, 168 k-points, spin-polarised): from 16 s (bands at 15 k-points) to 32 s (bands at 169 k-points) on 16 vCPUs (AMD EPYC), summing to 70 s.", "Together these used 2.2 vCPU-hours."]}}